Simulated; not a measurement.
{"formula": "V3Cr3Sn2", "space_group": "R32", "property": "magnetic ordering temperature, exchange couplings and magnons", "method": {"name": "r²SCAN linear response, with a classical Monte Carlo", "program": "The DFT code and UppASD 6.0.2"}, "notes": ["The spins are turned slightly, with all the electrons free to relax, and the energy is mapped on E = −Σ J e·e over pairs of unit vectors, so a positive J favours parallel spins.", "The model leaves out anisotropy, which can hold a collinear order against a small gain.", "The Curie–Weiss temperature is much rougher than an ordering temperature, and can have the wrong sign where couplings compete.", "A coupling's neighbours are the number of such pairs that an atom of its first site has, on average.", "The values leave out spin–orbit coupling.", "The remaining notes are on the crystal's structure and ground state.", "r²SCAN puts the magnetic metals Cr, Fe and Co too low in energy beside many of their compounds, so one that has been made can seem unstable, most of all where that element is among its competing phases. r²SCAN puts grey tin, the reference for Sn, about 0.1 eV per atom too far below white tin, the metal (against the real difference in Mehl et al., arXiv:2010.07168). So a metal's formation energy can be about 0.1 eV too high for each Sn atom, as our fit to measured intermetallics also finds, with a wide scatter. That changes its energy above the hull only where elemental Sn is a competing phase.", "r²SCAN can give a metal moments that are too large, or that the real one lacks, and can choose the wrong order.", "r²SCAN's large moments on V or Cr made several metals' volumes over 5% too large in our tests."], "caution": "Some of these results are doubtful; see the notes after them.", "structure": {"cell": {"a": 7.178, "c": 8.773}, "sites": [["V", "9d", 0.7526, 0, 0], ["Cr", "9e", 0.2468, 0, 0.5], ["Sn", "6c", 0, 0, 0.2496]], "relaxed_in": "r²SCAN", "starting_structure": "a guess, made by putting other elements into a structure that a learned potential had relaxed, and scaling its cell"}, "values": {"curie_temperature_K": null, "mean_field_temperature_K": null, "curie_weiss_temperature_K": -3000, "model_keeps_the_order": false, "magnon_bandwidth_meV": null, "mean_spins_with_what_they_induce_μB": {"V": 2.42, "Cr": 3.18}, "chief_couplings": [{"pair": "V–Cr", "distance_Å": 2.54, "neighbours": 2, "spins": "opposed", "J_meV": -203.5}, {"pair": "V–Cr", "distance_Å": 3.12, "neighbours": 4, "spins": "33% opposed", "J_meV": {"from": -79.6, "to": -8.6}}, {"pair": "Cr–Cr", "distance_Å": 3.07, "neighbours": 1.33, "spins": "opposed", "J_meV": -50.6}, {"pair": "Cr–Cr", "distance_Å": 3.07, "neighbours": 0.667, "spins": "parallel", "J_meV": -10.4}, {"pair": "Cr–Cr", "distance_Å": 3.12, "neighbours": 2, "spins": "67% opposed", "J_meV": -50.2}, {"pair": "V–V", "distance_Å": 3.08, "neighbours": 1.33, "spins": "opposed", "J_meV": -84.0}, {"pair": "V–V", "distance_Å": 3.08, "neighbours": 0.667, "spins": "parallel", "J_meV": -16.9}, {"pair": "V–V", "distance_Å": 3.11, "neighbours": 1.33, "spins": "opposed", "J_meV": -72.8}, {"pair": "V–V", "distance_Å": 3.11, "neighbours": 0.667, "spins": "parallel", "J_meV": -37.4}]}, "ground_state": {"method": "r²SCAN", "program": "dft", "energy_above_hull_meV_per_atom": 98, "magnetic_order": "ferrimagnetic"}, "notes_on_the_results": {"notes": ["In this calculation it is a metal.", "All of one atom's couplings add up to: V +662, Cr +602 meV. In such a sum each counts as positive where it favours this order. The model fades them out between 12 and 24 Å, and each sum is of the faded ones, though the chief couplings are given whole. Pairs that the crystal's symmetry relates have different couplings in this order, which no Heisenberg model on a rigid lattice would give. One cause may be that the order strains the cell, so that the pairs' lengths differ from those listed by up to 0.10 Å. The couplings are therefore averaged for all but the magnons, and then add up to: V +483, Cr +458 meV. In the model, parallel spins lie 636 meV per spin above this order, with the structure held.", "Cooled in UppASD, the model ends in a spiral or canted state, 2.5 meV per spin below this order. That gain is 1.0% of the cooled state's energy. In that state the V–Cr pairs at 3.12 Å that are opposed in this order have a mean cosine of +0.50, and the V–Cr pairs at 3.12 Å that are parallel in this order have a mean cosine of +0.50.", "In a classical Monte Carlo (UppASD) the cooled state orders at 741 K, against 1840 K in mean field. Since that state isn't the collinear order that was calculated, neither of its temperatures is given as a value. Couplings from small turns may not hold so far from the calculated order, so they suggest only that turning some spins would lower it. In a ferrimagnet the Curie–Weiss temperature describes only the susceptibility far above the transition, and says little about the transition itself.", "The response is on a k-mesh of 686 points, with a smearing of 0.1 eV.", "A metal's distant couplings converge slowly. In our test on 142 metals of up to 16 atoms, by the force theorem, a k-mesh 1.5 times as fine, with the couplings faded out by 36 Å, changed the mean-field temperature by a median 1%. It changed those stiffnesses and magnon speeds that we would give as values by a median 3%, and one in ten by over 14%, and it reversed the order's stability against small turns in 9 of the metals.", "The remaining notes are on the crystal's structure and ground state.", "A non-collinear magnetic order, of which none was calculated, is likely to be lower.", "In its magnetic order, a distortion strains the crystal by up to 0.8% and shifts atoms by up to 0.07 Å, which is averaged out in the structure that is given."]}, "run_times": {"this_property": ["r²SCAN single point (8 atoms, 108 k-points, spin-polarised, light settings): 16 s on 4 vCPUs (AMD EPYC).", "r²SCAN single point with exchange couplings (8 atoms, 686 k-points, spin-polarised): 11 min on 16 vCPUs (Intel Xeon).", "UppASD, classical Heisenberg Monte Carlo temperature scan with the model's ground state and spin waves (6 spins and 8,087 couplings per cell, supercells of some thousands of spins): 12 min on 4 vCPUs (AMD EPYC).", "Together these used 3.7 vCPU-hours."]}}